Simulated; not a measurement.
{"reaction": "Zr(OMe)4(PMe3) → Zr(OMe)4 + PMe3", "what": "Loss of PMe3 from tetramethoxo(trimethylphosphine)zirconium as a neutral molecule, in the gas", "ligands": {"OMe": "methoxo", "PMe3": "trimethylphosphine"}, "about": "Each species is calculated as one uncharged molecule in vacuum, in its lowest form found, whatever its form in a real solid, liquid or vapour. Molecules are chosen to fill series, and some have never been made.", "series": ["Loss of PMe3 from M(OMe)4(PMe3) as a neutral molecule, in the gas", "Loss of L from Zr(OMe)4L as a neutral molecule, in the gas", "Loss of PMe3 from Zr(PMe3)Z4 as a neutral molecule, in the gas"], "method": {"program": "The DFT code, in Gaussian basis sets, with all electrons and scalar relativity (X2C).", "structures": "Shapes, conformers and spins were searched with the learned potential OrbMol-v2. The lowest few of each spin were then relaxed in PBE0-D3(BJ), which also gave the harmonic vibrations. That used x2c-TZVPPall on C and H, and the energies' basis on other atoms.", "energies": "Single points on those structures, each with a search for lower electronic states, in x2c-TZVPPall (quadruple zeta from K on) with added diffuse functions, and with no counterpoise correction. Open shells are unrestricted, and so is a singlet where that lowers it. Each species has the spin that is lowest in ωB97M-V, which is the main method. ωB97M(2) is a double hybrid.", "CCSD(T)": "On restricted Hartree–Fock orbitals, in x2c-TZVPPall, plus MP2's change on going to x2c-QZVPPall with added diffuse functions. Hf to Hg instead have cc-pwCVTZ-PP and cc-pwCVQZ-PP, with core potentials. The valence is correlated, with any shells just under it, and the rest is frozen. It isn't extrapolated to a complete basis.", "thermal_terms": "An ideal gas at 1 bar, of rigid rotors with PBE0-D3(BJ)'s unscaled harmonic vibrations. The entropy of modes under about 100 cm⁻¹ is damped by Grimme's formula. Only one conformer counts, so entropies and free energies of floppy molecules are rough. All the methods share these terms, and the spin–orbit shift.", "charges_and_bond_orders": "Intrinsic charges and spin populations come from the DFT code's own form of intrinsic atomic orbitals, and bond orders are Wiberg–Mayer indices in similar orbitals.", "spin_orbit_coupling": "Its shift is that of self-consistent two-component PBE0, in a triple-zeta basis with spin–orbit core potentials on heavy atoms. A light degenerate radical has its first-order lowering instead, and a free F, Cl or Br atom has its hydride's shift plus that lowering (an atom's from the DFT code's built-in PBE atom)."}, "check_against_measurements": "This reaction counts as unchecked, as the check had too few cases like it. On 25 measured binding enthalpies of neutral ligands (mostly CO on transition metals, and amines and ethers on group 13), ωB97M-V is off by a mean of 13 kJ/mol (12%), and misses the marks that were set beforehand.", "check_of_the_search": "Of 139 random reactions that were searched again, with 2.5 times the effort and other random starts, 0 of 263 species and 2 of 32 saddles came out over 4 kJ/mol lower. The largest fall in a barrier was 41 kJ/mol (13%). The reaction enthalpies moved by a mean of 0.1 kJ/mol (0.04%). That leaves out 1 whose repeat hadn't ended.", "products_less_reactants": {"enthalpy_at_298_K_kJ_per_mol": {"ωB97M-V": 42.2, "PBE0-D3(BJ)": 47.4, "r²SCAN-D4": 45.2, "ωB97M(2)": 43.1, "CCSD(T)": 43.9}, "agreement": "The 5 values agree on its sign. They span 5 kJ/mol, or 12% of ωB97M-V's.", "its_parts_kJ_per_mol": {"ωB97M-V electronic energy": 46.3, "spin–orbit shift": 0.0, "PBE0-D3(BJ) zero-point energy": -1.9, "heating to 298 K": -2.2}, "PBE0-D3(BJ)_entropy_at_298_K_J_per_mol_K": 139, "ωB97M-V_Gibbs_energy_at_1_bar_kJ_per_mol": {"298 K": 1, "500 K": -30, "700 K": -61}, "D3(BJ)_dispersion's_part_of_PBE0's_value_kJ_per_mol": 26.9}, "the_broken_bond_in_PBE0-D3(BJ)": {"ligand": "PMe3", "distances_Å": {"Zr–P": 2.889}, "bond_order": 0.31, "relaxed_force_constant_N_per_m": 42, "ligand's_intrinsic_charge_e": 0.19, "ligand's_Bader_charge_e": 0.1, "electronic_energy_to_part_the_unrelaxed_fragments_kJ_per_mol": 83, "their_relaxation_afterwards_kJ_per_mol": {"the rest": -28, "the ligand": -4}}, "ceilings_on_the_rate": {"method": "A rough ceiling, as no path was searched: the equilibrium constant, times the rate at which the two products would rejoin if every collision of hard spheres 5 Å across did so, and at most kT/h. A barrier to rejoining, a change of spin or the need to line up makes the real rate lower, perhaps by powers of ten. It's the forward rate alone, in the high-pressure limit, so a small molecule at a reactor's pressure can be far slower, and a surface far faster. The rates aren't checked against measurements, and an error of 10 kJ/mol changes one 8-fold at 300 °C. The methods share their entropies, whose error can be tenfold too, and isn't in the spread.", "200 °C": {"log10_of_the_rate_per_s": {"ωB97M-V": 12.6, "PBE0-D3(BJ)": 12.0, "r²SCAN-D4": 12.3, "ωB97M(2)": 12.5, "CCSD(T)": 12.4}, "spread_across_methods_in_powers_of_ten": 0.6, "in_ωB97M-V": {"set_by": "the products' parting", "ΔH_kJ_per_mol": 39, "log10_of_the_prefactor_of_exp(−ΔH/RT)_per_s": 16.9}}, "300 °C": {"log10_of_the_rate_per_s": {"ωB97M-V": 13.1, "PBE0-D3(BJ)": 13.0, "r²SCAN-D4": 13.1, "ωB97M(2)": 13.1, "CCSD(T)": 13.1}, "spread_across_methods_in_powers_of_ten": 0.1, "at the cap that kT/h sets": ["ωB97M-V", "r²SCAN-D4", "ωB97M(2)", "CCSD(T)"]}, "400 °C": "In every method it's at the cap that kT/h sets, 10^13.1 per s, so the energies don't limit it."}, "species": [{"species": "Zr(OMe)4(PMe3)", "name": "tetramethoxo(trimethylphosphine)zirconium", "formula": "C7H21O4PZr", "spin": "singlet", "starts_relaxed": {"by the learned potential": 56, "by DFT, until clearly higher": 3}, "in_PBE0-D3(BJ)": {"bonds_to_the_centre": [{"ligand": "OMe", "count": 2, "distances_Å": {"Zr–O": 1.945}, "bond_order": 0.9, "relaxed_force_constant_N_per_m": 323, "ligand's_intrinsic_charge_e": -0.43}, {"ligand": "OMe", "count": 1, "distances_Å": {"Zr–O": 1.981}, "bond_order": 0.82, "relaxed_force_constant_N_per_m": 243, "ligand's_intrinsic_charge_e": -0.47}, {"ligand": "OMe", "count": 1, "distances_Å": {"Zr–O": 1.935}, "bond_order": 0.93, "relaxed_force_constant_N_per_m": 350, "ligand's_intrinsic_charge_e": -0.39}, {"ligand": "PMe3", "count": 1, "distances_Å": {"Zr–P": 2.889}, "bond_order": 0.31, "relaxed_force_constant_N_per_m": 42, "ligand's_intrinsic_charge_e": 0.19}], "angles_degrees": {"O–Zr–O": [97, 103, 116, 117], "O–Zr–P": [73, 82, 170]}, "centre's_charge_e": {"intrinsic": 1.53, "Bader": 2.63}, "dipole_moment_D": 3.06, "highest_filled_level_eV": -6.57, "orbital_gap_eV": 6.22, "zero_point_energy_kJ_per_mol": 730.5, "entropy_at_298_K_J_per_mol_K": 700, "strongest_harmonic_infrared_bands_[cm⁻¹,km/mol]": [[507, 293], [1159, 299], [1215, 1391], [2980, 423], [3047, 256]], "atoms_Å": "Zr 0.000 0.000 0.000; C 1.488 -1.417 2.600; O 0.933 -0.913 1.442; H 2.531 -1.097 2.712; H 0.939 -1.078 3.490; H 1.471 -2.513 2.601; C -3.229 -0.688 -0.292; O -1.866 -0.479 -0.272; H -3.714 -0.069 -1.056; H -3.464 -1.736 -0.512; H -3.688 -0.443 0.676; C 1.152 2.699 -1.197; O 0.469 1.904 -0.283; H 1.981 3.227 -0.710; H 1.569 2.107 -2.021; H 0.486 3.455 -1.630; C 1.440 -1.284 -2.694; O 0.859 -0.705 -1.584; H 2.187 -2.032 -2.403; H 0.688 -1.783 -3.317; H 1.943 -0.532 -3.314; C -2.073 0.718 3.561; P -1.125 1.492 2.204; C -2.260 2.798 1.628; C 0.142 2.446 3.103; H -2.938 0.198 3.146; H -1.447 -0.022 4.062; H -2.414 1.452 4.293; H -2.579 3.454 2.440; H -3.136 2.338 1.170; H -1.745 3.382 0.865; H -0.297 3.120 3.842; H 0.714 3.021 2.375; H 0.824 1.758 3.604"}}, {"species": "Zr(OMe)4", "name": "tetramethoxozirconium", "formula": "C4H12O4Zr", "spin": "singlet", "starts_relaxed": {"by the learned potential": 32, "by DFT, until clearly higher": 1}, "in_PBE0-D3(BJ)": {"bonds_to_the_centre": [{"ligand": "OMe", "count": 4, "distances_Å": {"Zr–O": 1.925}, "bond_order": 0.95, "relaxed_force_constant_N_per_m": 377, "ligand's_intrinsic_charge_e": -0.4}], "angles_degrees": {"O–Zr–O": [109, 110]}, "centre's_charge_e": {"intrinsic": 1.61, "Bader": 2.65}, "dipole_moment_D": 0.03, "highest_filled_level_eV": -7.53, "orbital_gap_eV": 7.26, "zero_point_energy_kJ_per_mol": 433.3, "entropy_at_298_K_J_per_mol_K": 524, "strongest_harmonic_infrared_bands_[cm⁻¹,km/mol]": [[217, 103], [521, 440], [1214, 2109], [3001, 506], [3067, 322]], "atoms_Å": "Zr 0.000 0.000 0.000; C -1.742 -0.353 2.793; O -1.010 -0.211 1.626; H -2.672 -0.900 2.606; H -1.169 -0.903 3.548; H -2.002 0.626 3.211; C -1.536 -1.560 -2.483; O -0.898 -0.911 -1.440; H -0.898 -2.345 -2.902; H -2.468 -2.024 -2.142; H -1.782 -0.857 -3.287; C 3.031 -1.268 0.408; O 1.761 -0.743 0.234; H 3.212 -2.089 -0.294; H 3.156 -1.656 1.424; H 3.796 -0.502 0.240; C 0.242 3.221 -0.722; O 0.145 1.873 -0.421; H 1.284 3.504 -0.905; H -0.339 3.462 -1.619; H -0.137 3.833 0.103"}}, {"species": "PMe3", "name": "trimethylphosphine", "formula": "C3H9P", "smiles": "CP(C)C", "spin": "singlet"}], "run_times": ["search over shapes, conformers and spins, with the learned potential OrbMol-v2, 3 runs (13 to 34 atoms): 17 to 537 s each on 4 vCPUs (AMD EPYC).", "PBE0-D3(BJ) relaxations and vibrations, in the DFT code (34 atoms): 699 s on 16 vCPUs (AMD EPYC).", "single points in four functionals, with PBE0's charges and bond orders, in the DFT code (34 atoms): 214 s on 16 vCPUs (AMD EPYC).", "PBE0-D3(BJ) relaxations and vibrations, in the DFT code (21 atoms): 233 s on 8 vCPUs (AMD EPYC).", "single points in four functionals, with PBE0's charges and bond orders, in the DFT code (21 atoms): 159 s on 8 vCPUs (AMD EPYC).", "PBE0-D3(BJ) relaxations and vibrations, in the DFT code (13 atoms): 23 s on 4 vCPUs (AMD EPYC).", "single points in four functionals, with PBE0's charges and bond orders, in the DFT code (13 atoms): 56 s on 4 vCPUs (AMD EPYC).", "PBE0 single points without and with spin–orbit coupling, in the DFT code (34 atoms): 27 s on 16 vCPUs (AMD EPYC).", "CCSD(T) in a triple-zeta basis, and MP2 in a quadruple-zeta one, in the DFT code (34 atoms): 68 s on one H200.", "PBE0 single points without and with spin–orbit coupling, in the DFT code (21 atoms): 18 s on 8 vCPUs (AMD EPYC).", "CCSD(T) in a triple-zeta basis, and MP2 in a quadruple-zeta one, in the DFT code (21 atoms): 537 s on 32 vCPUs (AMD EPYC).", "PBE0 single points without and with spin–orbit coupling, in the DFT code (13 atoms): 5 s on 4 vCPUs (AMD EPYC).", "CCSD(T) in a triple-zeta basis, and MP2 in a quadruple-zeta one, in the DFT code (13 atoms): 18 s on 16 vCPUs (AMD EPYC).", "PBE0-D3(BJ) single points of the two unrelaxed fragments, in the DFT code (21 atoms): 21 s on 8 vCPUs (AMD EPYC)."]}